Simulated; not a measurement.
{"formula": "BeCl2", "space_group": "Ibam", "property": "point defect", "of": {"defect": "Cl vacancy"}, "method": {"name": "DD-RSH-CAM supercell at one k-point, with the atoms held where r²SCAN+rVV10 left them after a search in PBEsol, and corrected for its size", "program": "VASP 6.6.1, with our DFT code for the band gap and the permittivities, and pydefect 0.10.1 for the correction", "known_error": "Seven anion vacancies' levels were 0.2 eV from measured ones on average."}, "notes": ["Charges from +1 to −1 were calculated, in a supercell of 48 atoms whose images lie 10.4 Å apart. There, at one mean-value k-point, away from Γ, VASP relaxed seven defect structures with PBEsol, and then, with r²SCAN+rVV10, the best at each charge that the defect held. A relaxation stops, often at its first step in the second functional, once it is predicted to gain under 4 meV more in the first or 8 meV in the second, and that gain is counted. One that runs out of steps may have up to 50 meV left. The size correction (after Kumagai and Oba) uses a static permittivity of 3.0 to 4.8 by axis.", "The remaining notes are on the crystal's structure and ground state.", "A real form can lie above another if it is made at high pressure or temperature. DFT can also misrank two forms, as r²SCAN puts rutile above anatase, and hcp Co above bcc.", "The gap of a halide in r²SCAN+rVV10 is typically 25 to 35% too narrow, by our tests."], "caution": "The crystal's structure or ground state is in some doubt; see the notes after the results.", "values": {"host_band_gap_eV": 10.14, "stable_charges": [1, 0, -1], "transition_levels": [{"charges": "+1/0", "above_valence_band_eV": 5.59, "below_conduction_band_eV": 4.55}, {"charges": "0/-1", "above_valence_band_eV": 7.34, "below_conduction_band_eV": 2.8}]}, "structure": {"cell": {"a": 5.155, "b": 9.693, "c": 5.204}, "sites": [["Be", "4a", 0, 0, 0.25], ["Cl", "8j", 0.2129, 0.1135, 0]], "relaxed_in": "r²SCAN+rVV10", "starting_structure": "a measured one from the Crystallography Open Database"}, "ground_state": {"method": "r²SCAN+rVV10", "program": "our DFT code", "energy_above_hull_meV_per_atom": 16, "magnetic_order": "none"}, "notes_on_the_results": {"notes": ["VASP then ran DD-RSH-CAM on three of the defect's structures and on the perfect cell, with the atoms held. Those are the states that were stable in r²SCAN or might become so, and the hybrid hasn't tested any other charge. The valence-band top is the perfect cell's highest level, moved by r²SCAN's step from its k-point to the true top, and the gap of 10.1 eV is DD-RSH-CAM's by our DFT code. DD-RSH-CAM's share of exact exchange falls from 100% at short range to 38% at long range, which is the inverse of the crystal's electronic permittivity, and is half way between at 0.4 Å.", "As the Fermi level rises through the gap, the defect's charge goes from +1 to 0, then −1. (+1/0) lies 5.59 eV above the valence-band top and 4.55 eV below the conduction-band bottom. (0/−1) lies 7.34 eV above the valence-band top and 2.80 eV below the conduction-band bottom.", "Counting from the valence-band top, the study from r²SCAN+rVV10's energies, in HSE06's gap of 7.9 eV, has (+1/0) at 4.06 eV; (0/−1) at 5.86 eV. That puts (+1/0) 3.79 eV and (0/−1) 1.99 eV below HSE06's conduction-band bottom.", "At a charge of +1, its 2 nearest Be (at first 2.03 Å away) move about 0.6 Å outwards. At a charge of 0, with one unpaired electron and 76% of the atoms' spin on two Be, its 2 nearest Be (at first 2.03 Å away) move about 0.05 Å outwards. At a charge of −1, its 2 nearest Be (at first 2.03 Å away) move about 0.25 Å inwards.", "The remaining notes are on the crystal's structure and ground state.", "The crystal lies 16 meV per atom above another structure of this formula, a measured one (COD 1526854) in space group I4_1/acd."]}, "run_times": {"this_property": ["Our DFT code, r²SCAN DFPT permittivity and Born charges with their ground state (6 atoms, 75 k-points, further k-points of its own for the field's response): 12 s on 4 vCPUs (AMD EPYC).", "Our DFT code, RPA@r²SCAN dielectric matrix at one q-point with its ground state (6 atoms, 9 k-points, 1,167 empty bands, 150 eV screening cutoff): 18 s on 16 vCPUs (Intel Xeon).", "Our DFT code, DD-RSH-CAM single point (6 atoms, 48 k-points): 22 s on 16 vCPUs (Intel Xeon).", "Our DFT code, DD-RSH-CAM's screened stand-in single point with band energies (6 atoms, 48 k-points, bands at 2 k-points): 16 s on 16 vCPUs (Intel Xeon).", "Our DFT code, r²SCAN single point, 2 runs (6 atoms): 5 s (75 k-points) and 6 s (300 k-points) on 4 vCPUs (AMD EPYC).", "Our DFT code, r²SCAN single point with band energies, 2 runs (6 atoms, 75 k-points): 5 s (bands at 11 k-points) and 6 s (bands at 96 k-points) on 4 vCPUs (AMD EPYC).", "Our DFT code, HSE06 single point with band energies (6 atoms, 48 k-points, bands at 2 k-points): 14 s on 16 vCPUs (Intel Xeon).", "Our DFT code, r²SCAN single point with band energies (6 atoms, 128 k-points, bands at 4 k-points): 6 s on 4 vCPUs (Intel Xeon).", "Our DFT code, r²SCAN DFPT Γ-point phonons, permittivity and Born charges with their ground state (6 atoms, 75 k-points, further k-points of its own for the field's response): 11 s on 4 vCPUs (AMD EPYC).", "pydefect, finite-size charge corrections, 8 runs: 2 to 4 s each on 4 vCPUs (Intel Xeon), summing to 19 s.", "Its runs, timed or not, include those on the perfect crystal, and the semilocal search for the defect's structures."]}}